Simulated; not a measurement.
{"formula": "Ni3S4", "space_group": "Fd-3m", "property": "vacancy", "of": {"defect": "Ni vacancy", "site": ["Ni", "8a", 0.125, 0.125, 0.125], "charge": 0}, "method": {"name": "r²SCAN supercell, relaxed in a fixed cell", "program": "dft", "known_error": "In 25 pure metals the vacancy's energy was 0.3 eV from the measured one on average and up to 1.1 eV off; no alloy or metallic compound was checked, and of magnetic compounds only two oxides, whose O vacancies were 0.3 and 0.9 eV too high."}, "notes": ["It is in a ferrimagnetic supercell of 56 atoms that repeats every 9.4 Å.", "In the compound the chemical potential of Ni is at most its element's, and wherever it is lower, the vacancy costs less by as much.", "An element's sites are numbered in the order in which the structure lists them.", "The remaining notes are on the crystal's structure and ground state.", "Without a U, r²SCAN can turn an insulating sulfide or selenide with moments into a metal, as r²SCAN did GaV₄S₈ in our tests, though most such metals had no gap in HSE06 either."], "caution": "The crystal's structure or ground state is in some doubt; see the notes after the results.", "structure": {"origin_choice": 2, "cell": {"a": 9.42}, "sites": [["Ni", "8a", 0.125, 0.125, 0.125], ["Ni", "16d", 0.5, 0.5, 0.5], ["S", "32e", 0.2582, 0.2582, 0.2582]], "relaxed_in": "r²SCAN", "starting_structure": "a measured one from the Crystallography Open Database"}, "values": {"formation_energy_with_its_atom_put_in_its_element_eV": 1.54, "the_same_with_no_atom_moved_eV": 1.62, "element_as": "ferromagnetic fcc Ni (space group Fm-3m)", "change_of_net_moment_muB": -0.2}, "ground_state": {"method": "r²SCAN", "program": "dft", "energy_above_hull_meV_per_atom": 0, "magnetic_order": "ferrimagnetic"}, "notes_on_the_results": {"notes": ["Of the sites that DFT relaxed, the cheapest is Ni1.", "Relaxing moves the nearest atoms: 4 S by 0.08 Å outwards.", "A learned potential (PET-OMat) gave DFT its first guess, and found no other low minimum by pushing the atoms around this vacancy. A further site was relaxed only with that potential, which puts Ni2 higher, though it can misrank them.", "The remaining notes are on the crystal's structure and ground state.", "DFT often gives a metal weak moments that the real one lacks, so this one's may not be real."]}, "run_times": {"this_property": ["The learned potential PET-OMat, relaxations of a supercell with a vacancy (55 atoms, 2 defect positions): 28 s on 16 vCPUs (AMD EPYC).", "r²SCAN relaxation in a fixed cell, 2 runs (3×3×3 k-mesh, spin-polarised): 30 s (55 atoms, 3 steps) and 37 s (56 atoms, 4 steps) on 16 vCPUs (AMD EPYC).", "r²SCAN single point, 3 runs (spin-polarised): from 11 s (14 atoms, 1,024 k-points) to 98 s (55 atoms, 256 k-points) on 16 vCPUs (AMD EPYC), summing to 2.1 min.", "r²SCAN single point (14 atoms, 108 k-points, spin-polarised): 10 s on 4 vCPUs (AMD EPYC).", "Together these used 60 vCPU-minutes.", "Its runs, timed or not, include those on the perfect crystal, but not any shared ones behind its element's energy."]}}